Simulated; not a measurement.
{"formula": "MgNiCo3O8", "space_group": "R-3m", "property": "relaxed structure and formation energy", "method": {"name": "r²SCAN+U (U = 2.4 eV on Ni and 2.3 eV on Co)", "program": "dft", "known_error": "On oxides and halides with a U in our tests, it missed measured formation enthalpies by 0.03 eV per atom and volumes by 1% on average. Its competing phases and elements may have used any of our builds. Put on one zero, their energies agreed within 0.13 meV per atom in nine of ten, but about one magnetic run in fifty ended in another state."}, "notes": ["A learned potential took the relaxation's first steps, and DFT finished it. No distortion of lower symmetry was looked for, except any that an order of spins or orbitals brings, so the crystal may be unstable against one.", "The hull is built from a list of measured and predicted phases of these elements, in the same method. Most of those were relaxed by a learned potential and then loosely by DFT, which in a few left the potential's cell as it was.", "The energies of the metals with a U, and of O₂, F₂ and Cl₂, each have a shift that is fitted to measured formation enthalpies.", "A label such as O1 counts that element's sites, in the structure's order.", "The formation energy is relative to hcp Mg, Ni's fitted energy, Co's fitted energy and O₂'s fitted energy.", "The relaxed crystal is itself among the listed phases, one from the Materials Project.", "In our tests on oxides, the gap in r²SCAN with a U missed measured ones by 0.5 eV on average, and was about as often too wide as too narrow.", "r²SCAN+U can choose the wrong magnetic order, or give one to a crystal that really has none."], "caution": "Some of these results are doubtful; see the notes after them.", "structure": {"cell": {"a": 5.692, "c": 14.594}, "sites": [["Mg", "3a", 0, 0, 0], ["Ni", "3b", 0, 0, 0.5], ["Co", "9d", 0.5, 0, 0.5], ["O", "6c", 0, 0, 0.2326], ["O", "18h", 0.1538, 0.8462, 0.0988]], "relaxed_in": "r²SCAN+U (U = 2.4 eV on Ni and 2.3 eV on Co)", "before_relaxation": {"source": "a calculated one from the Materials Project", "space_group": "R-3m", "cell": {"a": 5.725, "c": 14.877}, "sites": [["Mg", "3a", 0, 0, 0], ["Ni", "3b", 0, 0, 0.5], ["Co", "9d", 0.5, 0, 0.5], ["O", "6c", 0, 0, 0.2325], ["O", "18h", 0.154, 0.846, 0.0975]]}}, "values": {"formation_energy_eV_per_atom": -1.278, "energy_above_hull_meV_per_atom": 107, "band_gap_eV": 1.12, "gap_is_direct": false, "least_direct_gap_eV": 1.19, "density_g_per_cm3": 4.72, "volume_Å3_per_atom": 10.5, "magnetic_order": "ferrimagnetic", "kind_of_order_is_decided_in_this_method": false, "net_moment_μB_per_formula_unit": 1.0, "dimensions_of_bonding": 3, "is_polar": false, "nearest_neighbours_Å": {"Co–O": 1.87, "Ni–O": 2.03, "Mg–O": 2.09}, "neighbours": {"Mg": "6 O at 2.09 Å [MgO₆ octahedron, angles 78 to 102°]", "Ni": "6 O at 2.03 Å [NiO₆ octahedron, angles 82 to 98°]", "Co": "6 O (4 at 1.87 and 2 at 1.90 Å) [CoO₆ octahedron, angles 82 to 98°]", "O1": "3 Co at 1.90 Å", "O2": "2 Co at 1.87 Å, 1 Ni at 2.03 Å and 1 Mg at 2.09 Å"}, "shortest_distances_of_other_pairs_Å": {"Ni–Co": 2.85, "Co–Co": 2.85, "Mg–Co": 2.94}, "lowest_mixture_of_other_formulas": [{"formula": "MgCo2O4", "space_group": "Fd-3m", "share_of_atoms": 0.538, "formation_energy_eV_per_atom": -1.78, "structure_is_from": "the Materials Project"}, {"formula": "Co3O4", "space_group": "Fd-3m", "share_of_atoms": 0.179, "formation_energy_eV_per_atom": -1.309, "structure_is_from": "the Materials Project"}, {"formula": "Ni7O8", "space_group": "Fm-3m", "share_of_atoms": 0.165, "formation_energy_eV_per_atom": -1.166, "structure_is_from": "our own calculations"}, {"formula": "O2", "share_of_atoms": 0.117}], "energy_above_that_mixture_meV_per_atom": 107}, "notes_on_the_results": {"notes": ["Through its 6 O, Mg shares edges with 6 Co, and corners with 6 Ni. Through its 6 O, Ni shares edges with 6 Co, and corners with 6 Mg. Through its 6 O, Co shares edges with 2 Mg, 2 Ni and 4 Co.", "Another structure of this formula, one from the Materials Project in space group R3m, lies 28 meV per atom below the crystal. That structure has a formation energy of −1.306 eV per atom and 9.9 Å³ per atom, and is listed with 13 atoms in its primitive cell. On its own mesh of k-points, that structure's gap is 1.2 eV in r²SCAN+U (a full calculation may find another magnetic order, and a gap that differs by about 1 eV).", "The magnetic order is undecided, since the lowest states are too close to rank with confidence.", "Occupations of the d shells' natural orbitals, out of 1 for each spin, with U = 2.3 eV on Co and 2.4 eV on Ni: Ni, majority 1.00 × 3, 0.98 × 2 and minority 0.99 × 3, 0.15 × 2; Co, majority 1.00, 0.99 × 2, 0.56, 0.55 and minority 0.99 × 2, 0.46, 0.37, 0.17.", "The electrons with a U may settle in several states, and this is the lowest that a search found in this cell.", "The band gap is indirect, from the zone-boundary point k = (0, 0.5, 1) to a point near k = (0.35, 0.3, 0.41). Both edges of the gap belong to the minority spin. The least direct gap within one spin lies at the zone-boundary point k = (0, 0.5, 1). Here k is in the reciprocal axes of the conventional cell."]}, "run_times": {"relaxation_and_ground_state": ["The learned potential PET-OMat, first guess at the structure, which DFT may not use (13 atoms): 11 s on 4 vCPUs (Intel Xeon).", "r²SCAN+U single point, 19 runs: from 5 s (13 atoms, 4×4×4 k-mesh, light settings) to 32 s (13 atoms, 7×7×7 k-mesh, spin-polarised) on 4 vCPUs (AMD EPYC), summing to 5.5 min.", "r²SCAN+U single point, 4 runs (spin-polarised): from 11 s (13 atoms, 6×6×6 k-mesh, light settings) to 26 s (26 atoms, 192 k-points) on 16 vCPUs (AMD EPYC), summing to 63 s.", "r²SCAN+U search for the lowest filling of the orbitals, 3 runs (13 atoms, spin-polarised, light settings): from 8 s (16 k-points) to 84 s (25 k-points) on 4 vCPUs (AMD EPYC), summing to 2.7 min.", "r²SCAN+U relaxation, 3 runs: from 11 s (13 atoms, 7×7×7 k-mesh, 4 steps) to 20 s (26 atoms, 32 k-points, spin-polarised, 6 steps) on 16 vCPUs (AMD EPYC), summing to 44 s.", "r²SCAN+U relaxation, 2 runs (13 atoms, 4×4×4 k-mesh): 16 s (7 steps) and 23 s (spin-polarised, 6 steps) on 4 vCPUs (AMD EPYC).", "r²SCAN+U single point with band energies, 2 runs (13 atoms, 7×7×7 k-mesh, spin-polarised): 11 s (bands at 49 k-points) and 14 s (bands at 62 k-points) on 16 vCPUs (AMD EPYC).", "Together these used 71 vCPU-minutes."]}}